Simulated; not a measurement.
{"title": "Selective deposition: H₂ [hydrogen] on what Ru(EtCp)₂ [bis(ethylcyclopentadienyl)ruthenium] leaves on amorphous TiO₂ with 4.1 OH per nm²", "notation": "A star marks what is bound to the surface. EtCp is ethylcyclopentadienyl. Where an atom is called the face's, it may be the fragment's.", "series": [{"series": "Selective deposition: H₂ [hydrogen] on what Ru(EtCp)₂ [bis(ethylcyclopentadienyl)ruthenium] leaves on each surface", "what_changes": "the surface"}, {"series": "Selective deposition: H₂ [hydrogen] on what each precursor leaves on amorphous TiO₂ with 4.1 OH per nm²", "what_changes": "the precursor"}, {"series": "Selective deposition: each co-reactant on what Ru(EtCp)₂ [bis(ethylcyclopentadienyl)ruthenium] leaves on amorphous TiO₂ with 4.1 OH per nm²", "what_changes": "the co-reactant"}], "method": {"slab": "The slab is a free film of fixed area, which a learned potential quenched from the melt and r²SCAN+rVV10 relaxed. Its lower part is held, and its back is bare. r²SCAN+rVV10 chose the places of three split water molecules on top, and found none of the potential's annealed forms lower. It carries the product of the fastest first reaction that was found, O–H* + Ru(EtCp)₂ → O–Ru(EtCp)* + EtCpH. For this record DFT relaxed all but the 47 held atoms of the slab's 133 (RuTi₃₆C₇H₁₄O₇₅), in a periodic cell of 13.00 by 13.00 Å at 120° (1.46 nm²) that is 30 Å high.", "dft": "Plane-wave PAW DFT, with a cutoff of 540 eV (around which the plane waves fade out), the Γ point alone, Gaussian smearing of 0.01 eV and a dipole correction. Each gas is one molecule in a box, at the same cutoff. Structures were converged on r²SCAN+rVV10's own forces, to 0.03 eV/Å unless a doubt says otherwise, by our optimiser, in which a learned potential only chooses the next point. Each energy is then a single point with a search for lower electronic states, magnetic ones included. The values in HSE06-D3(BJ), optB88-vdW and rev-vdW-DF2 are such single points on r²SCAN+rVV10's structures, and not those methods' own minima or saddles. ωB97M-V was run only where r²SCAN+rVV10 gives the slab a gap of over 1.2 eV in all the states concerned.", "search_for_poses": "The bound state is the lowest unreacted one that the searches for reactions met, so only places near the reacting sites were tried.", "search_for_reactions": "The sorts of reaction were chosen by rule, from the molecule's groups and the face's sites. Each was searched with the potential PET-MAD (PET-MAD-S 1.6, learned from r²SCAN without spin), with D3(BJ) added, from many docked starts at a few sites of each kind, by climbing from half-made bonds and by driving them. A second search with a learned potential proposed further paths. DFT followed the likeliest paths of the likeliest sorts, going by their tops and by how firmly their products are held. A product is its own path's, and a lower one may lie at another site. A saddle has a negative curvature in DFT, and was followed down on both sides. No barrier was searched for between the gas, the bound state and a path's own start. A lower path, or another reaction altogether, may exist.", "warnings": "The optimiser's points go through the program's interface for dynamics, which can warn of a trajectory's energy whenever the search jumps to an unrelated structure. A real change of electronic state at a given structure shows against its single point, and is then listed as a doubt.", "states": "All of these are r²SCAN+rVV10's, unless a key names another method. An atom's number is its place in the cell, and a bonded neighbour is any atom within about 1.3 times the sum of the covalent radii, which at a saddle can be a mere contact. Energies count from the surface before the step, with any arriving gas far away. An imaginary wavenumber is from DFT's curvature along a direction that the optimiser's model gave, so its size is a lower limit. A slab's gap and edges are those of the whole thin slab at its k-points, surface states and underside included, so they aren't the material's own. Where a molecule has no bound empty level, its LUMO is a state of its box. The dipole is the whole cell's, and is positive where its positive end is on top. Lists of vibrations hold the other atoms still, and so can give a smaller imaginary one. Positions are those of the molecule and the atoms that hold it, with the vacuum along +z."}, "known_errors": ["This method's transition states missed our check against measurements: r²SCAN+rVV10 put 18 of 19, mostly of small molecules on silicon and metals, lower against the gas than experiments do, and was off by 0.38 eV on average (76% of their mean size, or 3.7 decades in a rate at 250 °C), and rev-vdW-DF2 by 0.30 eV (59%). A second check judged r²SCAN+rVV10's mean errors by pass marks that we fixed beforehand. Its measurements are mostly of small molecules, and its desorptions mostly of weakly bound ones, near 200 K. The 55 free-energy barriers to desorption from metals were 22% off, mostly too high, which passes, but is no better than guessing one value for all (rev-vdW-DF2 was 30% off, mostly too low, and misses). Without Au and Ag r²SCAN+rVV10's error is 32%, which would miss. The 31 on bare oxides and graphite were 18% off, which passes (rev-vdW-DF2 was 29% off, and misses). The 20 prefactors of desorption were 1.5 decades off, mostly too high, which only just passes, but is no better than guessing one value for all. The 16 free-energy barriers to a first reaction on metals were 26% off, mostly too low, which misses (rev-vdW-DF2 was 26% off, mostly too low, and misses). The 14 free-energy barriers to a layer's decomposition on metals were 51% off, mostly too high, which misses, and is no better than guessing one value for all (rev-vdW-DF2 was 50% off, and misses). The worst was four times too high, in a perfect layer that left its fragments no free site, and 3 more layers gave no value. The 10 chances that a precursor reacts at a collision were 4.2 decades off, too high in 8, which misses, and is no better than guessing one value for all (rev-vdW-DF2 was 4.0 decades off, too high in 8, and misses). About half of those references are our estimates from the dose that saturates a face, whereas the calculation is for its best site. The 12 chances that H₂ or CH₄ reacts at a collision with a metal were 1.6 decades off, too high in 12, which passes (rev-vdW-DF2 was 1.0 decades off, too high in 10, and passes). The 43 full layers' densities were 27% off, which misses. On metals the outcome was right for 42 of 43 molecules that react on heating, and 18 of 27 that leave whole, which misses. Another 5 of its slowest cases hadn't ended. No rate was checked for a precursor of Mo, Ru or Hf, on a native oxide, or for any precursor on a layer.", "In r²SCAN+rVV10, 39 bound states moved by 0.02 eV on average (1% of the binding), and by 0.2 eV at most. The tops of 34 fastest reactions moved by 0.11 eV (11% of the barrier): four were lower by 0.1 to 0.5 eV, and three were higher, the worst by 0.8 and 1.2 eV. Once a slower reaction's top fell by 0.5 eV, which made it the fastest. Both searches share their potentials and their rules for sites, so they can miss the same path.", "Outside the rates, energies are electronic ones, extrapolated to no smearing, with no zero-point, thermal or entropy terms and no spin–orbit coupling. They hold for this slab and coverage, and the slab's size wasn't varied for this case.", "The face is one ideal slab, without steps, defects or impurities other than any that its description names, and it carries one such molecule in each cell.", "These are calculated steps on ideal slabs, and no forecast of whether or where a film grows, even where the methods agree. A rule that we built on such steps called 22 of 50 published cases of selective deposition rightly (44%), where always saying “no selectivity” gets 25."], "doubts": ["Some of these results are doubtful; see the notes after them."], "binding": {"value": {"quantity": "adsorption energy, which is negative where it binds. With its sign turned it's the barrier to desorption, if none lies in the way of adsorption", "eV": {"r²SCAN+rVV10": -0.34, "HSE06-D3(BJ)": -0.43, "optB88-vdW": -0.26, "rev-vdW-DF2": -0.22}, "agreement": "The slab's 4 methods with dispersion agree on the sign, and span 0.21 eV, or 62% of r²SCAN+rVV10's value."}, "held_by": "2 bonds between its H and the face's Ru", "shortest_distances_Å": {"its H to the face's Ru": 1.68}, "its_most_stretched_bond": "H–H, by 23%", "states": {"the surface alone": {"bonded_neighbours_Å": {"Ru117": "O115 2.05, O89 2.17, O102 2.31, C118 2.13, C122 2.13, C119 2.13, C124 2.14, C123 2.17"}, "bader_charges_e": {"Ru117": 0.86}, "gap_eV": {"r²SCAN+rVV10": 1.08, "HSE06-D3(BJ)": 2.2}, "band_edges_from_the_vacuum_eV": {"r²SCAN+rVV10": {"highest_filled": -5.02, "lowest_empty": -3.94}, "HSE06-D3(BJ)": {"highest_filled": -5.74, "lowest_empty": -3.54}}, "dipole_e_Å": 0.84}, "the free molecule": {"bonded_neighbours_Å": {"H134": "H135 0.74", "H135": "H134 0.74"}, "bader_charges_e": {"H134": 0.0, "H135": 0.0}, "homo_lumo_gap_eV": {"r²SCAN+rVV10": 10.91, "HSE06-D3(BJ)": 11.49}}, "the bound molecule": {"bonded_neighbours_Å": {"Ru117": "H135 1.68, H134 1.72, O115 2.08, O89 2.16, C123 2.14, C124 2.15, C122 2.20, C118 2.21, C119 2.23", "H134": "H135 0.91, Ru117 1.72", "H135": "H134 0.91, Ru117 1.68"}, "bader_charges_e": {"Ru117": 0.81, "H134": -0.05, "H135": 0.01, "sum over the atoms from the gas": -0.04}, "gap_eV": {"r²SCAN+rVV10": 1.33, "HSE06-D3(BJ)": 2.56}, "dipole_e_Å": 0.9}}, "vibrations": {"method": "r²SCAN+rVV10, harmonic, with imaginary wavenumbers written as negative", "moving_atoms": "H2", "zero_point_energy_less_the_reactants_eV": 0.16, "wavenumbers_per_cm": [2465, 1862, 1008, 636, 610, 373]}, "positions_Å": "Ru117 0.73 8.78 17.72; H134 1.29 10.40 17.84; H135 0.52 10.34 18.32"}, "reactions": [{"sort": "scission of its H–H bond across the fragment's bond to the face", "equation": "Ru(EtCp)* + H₂ → RuH(EtCp)* + H*, with that H on an atom that held the fragment", "reacting_bonds": {"where_the_path's_search_began": "with its hydrogen going to an O atom bonded to one Ru and one Ti", "bonds_to_form": ["H135–O115", "Ru117–H134"], "bonds_to_break": ["H134–H135"], "bonds_free_to_break_or_stay": ["Ru117–O115"]}, "outcome": "One saddle was found on the path.", "values": [{"quantity": "barrier, from the bound molecule to the highest saddle", "eV": {"r²SCAN+rVV10": 0.64, "HSE06-D3(BJ)": 0.61, "optB88-vdW": 0.64, "rev-vdW-DF2": 0.6}, "agreement": "The slab's 4 methods with dispersion span 0.04 eV, or 6% of r²SCAN+rVV10's value."}, {"quantity": "energy of the highest saddle, from the reactants apart", "eV": {"r²SCAN+rVV10": 0.29, "HSE06-D3(BJ)": 0.18, "optB88-vdW": 0.38, "rev-vdW-DF2": 0.38}, "agreement": "The slab's 4 methods with dispersion agree on the sign, and span 0.20 eV, or 69% of r²SCAN+rVV10's value."}, {"quantity": "reaction energy with all the products on the surface, from the reactants apart", "eV": {"r²SCAN+rVV10": -0.68, "HSE06-D3(BJ)": -0.83, "optB88-vdW": -0.54, "rev-vdW-DF2": -0.51}, "agreement": "The slab's 4 methods with dispersion agree on the sign, and span 0.32 eV, or 47% of r²SCAN+rVV10's value."}], "states": [{"state": "the path's start", "is": "a minimum", "energy_eV": -0.34, "lengths_Å": {"H135–O115": 2.43, "Ru117–H134": 1.72, "H134–H135": 0.91, "Ru117–O115": 2.08}, "bonded_neighbours_Å": {"O115": "Ti100 1.72, Ru117 2.08", "Ru117": "H135 1.68, H134 1.72, O115 2.08, O89 2.16, C123 2.14, C124 2.15, C122 2.20, C118 2.21, C119 2.23", "H134": "H135 0.91, Ru117 1.72", "H135": "H134 0.91, Ru117 1.68"}, "bader_charges_e": {"O115": -0.96, "Ru117": 0.81, "H134": -0.05, "H135": 0.01, "sum over the atoms from the gas": -0.04}, "gap_eV": {"r²SCAN+rVV10": 1.33, "HSE06-D3(BJ)": 2.56}, "dipole_e_Å": 0.9, "other_bonds_since_the_reactants": "Ru117–H135 formed, and O102–Ru117 parted"}, {"state": "the saddle", "is": "a saddle", "energy_eV": 0.29, "lengths_Å": {"H135–O115": 1.32, "Ru117–H134": 1.71, "H134–H135": 1.04, "Ru117–O115": 2.15}, "angles_deg": {"H134–H135–O115": 156, "Ru117–O115–H135": 55, "H135–H134–Ru117": 76, "O115–Ru117–H134": 72}, "imaginary_wavenumber_per_cm": 1163, "bonded_neighbours_Å": {"O115": "Ti100 1.79, Ru117 2.15", "Ru117": "H134 1.71, H135 1.77, O115 2.15, O89 2.16, C124 2.15, C123 2.16, C118 2.17, C122 2.18, C119 2.20", "H134": "Ru117 1.71", "H135": "Ru117 1.77"}, "bader_charges_e": {"O115": -1.0, "Ru117": 0.69, "H134": -0.24, "H135": 0.35, "sum over the atoms from the gas": 0.11}, "gap_eV": {"r²SCAN+rVV10": 1.19, "HSE06-D3(BJ)": 2.26}, "dipole_e_Å": 0.71, "other_bonds_since_the_reactants": "O102–Ru117 parted"}, {"state": "the path's end", "is": "a minimum", "energy_eV": -0.68, "lengths_Å": {"H135–O115": 0.96, "Ru117–H134": 1.66, "H134–H135": 2.58, "Ru117–O115": 2.13}, "bonded_neighbours_Å": {"O115": "H135 0.96, Ti100 1.93, Ru117 2.13", "Ru117": "H134 1.66, O89 2.13, O115 2.13, C122 2.16, C123 2.17, C124 2.18, C119 2.18, C118 2.21", "H134": "Ru117 1.66, Ti28 2.05", "H135": "O115 0.96"}, "bader_charges_e": {"O115": -1.14, "Ru117": 0.71, "H134": -0.33, "H135": 0.6, "sum over the atoms from the gas": 0.27}, "gap_eV": {"r²SCAN+rVV10": 0.92, "HSE06-D3(BJ)": 2.06}, "dipole_e_Å": 0.63, "other_bonds_since_the_reactants": "Ti28–H134 formed, and O102–Ru117 parted"}], "vibrations_at_its_top": {"method": "r²SCAN+rVV10, harmonic, with imaginary wavenumbers written as negative", "moving_atoms": "H2O", "zero_point_energy_less_the_reactants_eV": 0.1, "wavenumbers_per_cm": [1919, 1749, 978, 848, 642, 566, 426, 224, -1156]}, "positions_Å": {"the saddle": "Ti100 -0.50 8.28 15.29; O115 -0.92 9.46 16.57; Ru117 0.74 8.59 17.63; H134 0.84 10.29 17.82; H135 -0.04 10.14 17.28", "the path's end": "Ti28 2.67 9.99 15.86; Ti100 -0.44 8.16 15.25; O115 -0.78 9.52 16.58; Ru117 0.88 8.52 17.46; H134 1.63 9.99 17.62; H135 -0.60 10.46 16.41"}}], "other_sorts_that_were_searched": [{"sort": "transfer of its hydrogen to the fragment's EtCp", "equation": "Ru(EtCp)* + H₂ → RuH* + EtCpH", "outcome": "DFT followed it, but its top, its product or its rate was unsound, so its values are left out. As calculated it wasn't clearly faster than those that are given, though it might be."}], "rates": {"about": "Rates are by transition-state theory, from each named method's energies on r²SCAN+rVV10's structures, with a value for each temperature. The spread is the range of the methods' logarithms. rev-vdW-DF2 and optB88-vdW are close kin, so their agreement shows little. Gases are ideal, with their translation, rigid rotation, symmetry number and spin. Calculated vibrations are r²SCAN+rVV10's harmonic ones, of the whole molecule and of the surface's light atoms that it engages. A small imaginary one counts as real, and any under 50 cm⁻¹ is raised to that. Every site is taken to cover 0.2 nm², to match the calculated one, to ignore its neighbours and to trap each molecule that strikes it while it's empty. Desorption follows from that by detailed balance. “At once” marks a constant over kT/h, about 10¹³ s⁻¹, where this theory fails and no spread is given. A reaction's rate is how fast an unreacted site is converted for good, if that were its only reaction. A product can fall back until its by-product leaves, or until a further step uses it up, which is assumed to take a second. Only the time that a site spends unreacted is counted, so a rate can exceed that step's. The rate includes the wait for a molecule, so it can't exceed the collisions, and methods that all reach that limit may still differ on the barrier. Tunnelling, other conformers and a weakly bound molecule's free gliding are left out, so the spread isn't the whole error. These are single steps on an ideal face, and not rates of growth.", "celsius": [150, 250, 350, 450], "gas_pressure_Pa": 10, "log10_collisions_with_a_site_per_second": [5.3, 5.2, 5.2, 5.1], "the_whole_molecule": {"vibrations": "calculated", "entropy_of_adsorption_J_per_mol_K_at_250_C_and_1_bar": -126, "desorption": {"log10_rate_constant_per_second": {"r²SCAN+rVV10": [12.6, "at once", "at once", "at once"], "rev-vdW-DF2": ["at once", "at once", "at once", "at once"], "optB88-vdW": ["at once", "at once", "at once", "at once"], "HSE06-D3(BJ)": [11.5, 12.3, 12.8, "at once"]}}, "log10_share_of_sites_taken_if_it_did_not_react": {"r²SCAN+rVV10": [-7.3, -7.9, -8.4, -8.7], "rev-vdW-DF2": [-8.8, -9.1, -9.3, -9.5], "optB88-vdW": [-8.3, -8.7, -9.0, -9.3], "HSE06-D3(BJ)": [-6.3, -7.1, -7.6, -8.1], "spread": [2.5, 2.0, 1.7, 1.4]}}, "reactions": [{"equation": "Ru(EtCp)* + H₂ → RuH(EtCp)* + H*, with that H on an atom that held the fragment", "note": "By r²SCAN+rVV10 at 150 °C its product mostly falls back, so its rate rests on the assumed further step, and would be higher if that is quicker.", "vibrations": "calculated", "over_its_transition_state_from_the_bound_molecule": {"log10_prefactor_per_second_at_250_C": 13.0, "arrhenius_activation_energy_eV_at_250_C": {"r²SCAN+rVV10": 0.6, "rev-vdW-DF2": 0.56, "optB88-vdW": 0.6, "HSE06-D3(BJ)": 0.57}, "log10_rate_constant_per_second": {"r²SCAN+rVV10": [5.9, 7.3, 8.2, 8.9], "rev-vdW-DF2": [6.3, 7.6, 8.5, 9.1], "optB88-vdW": [5.9, 7.2, 8.2, 8.8], "HSE06-D3(BJ)": [6.2, 7.5, 8.4, 9.0], "spread": [0.4, 0.4, 0.3, 0.3]}}, "log10_reverse_rate_constant_per_second": {"r²SCAN+rVV10": [2.9, 4.8, 6.1, 7.1], "rev-vdW-DF2": [3.8, 5.6, 6.8, 7.6], "optB88-vdW": [3.5, 5.3, 6.5, 7.4], "HSE06-D3(BJ)": [2.4, 4.4, 5.8, 6.8], "spread": [1.4, 1.2, 1.0, 0.8]}, "log10_rate_of_first_reaching_its_product_per_site_per_second": {"r²SCAN+rVV10": [-1.4, -0.7, -0.2, 0.2], "rev-vdW-DF2": [-2.4, -1.5, -0.9, -0.4], "optB88-vdW": [-2.4, -1.5, -0.9, -0.4], "HSE06-D3(BJ)": [-0.1, 0.4, 0.7, 1.0], "spread": [2.3, 1.9, 1.6, 1.4]}, "log10_rate_per_site_per_second": {"r²SCAN+rVV10": [-4.3, -5.5, -6.3, -6.9], "rev-vdW-DF2": [-6.3, -7.1, -7.6, -8.1], "optB88-vdW": [-5.9, -6.8, -7.4, -7.8], "HSE06-D3(BJ)": [-2.4, -4.0, -5.0, -5.8], "spread": [3.9, 3.1, 2.6, 2.3]}}]}, "notes_on_the_results": {"doubts": ["This is one patch of 1.5 nm² of one glass, whose sites differ from each other and from other patches'. It has a hollow about 5 Å deep. In r²SCAN+rVV10 its three water molecules gain 1.35, 1.05 and 0.44 eV in turn, so the last is too weakly bound to stay even in moist air, and the second would probably desorb in a hot, dry reactor.", "The fragment is taken as given. By r²SCAN+rVV10 at 250 °C and 10 Pa it forms at 10^-7.2 s⁻¹ for each site.", "The face has rearranged under the bound molecule, in that 1 of its Ru–O bonds parted. The binding includes that, and no barrier to it was searched for.", "The bound molecule has a bond far longer than in the gas (H–H, by 23%), so it's only loosely called whole."]}, "run_times": ["r²SCAN+rVV10 relaxation, with the learned potential PET-MAD choosing the steps, 10 runs (118 to 135 atoms): 54 to 357 s each on 16 vCPUs (AMD EPYC, Intel Xeon).", "r²SCAN+rVV10 single point, with a search for lower electronic states, 19 runs (118 to 135 atoms): 209 to 1,240 s each on 16 vCPUs (AMD EPYC, Intel Xeon).", "r²SCAN+rVV10 relaxation of a molecule in the DFT code, with the learned potential PET-MAD choosing the steps, 2 runs (2 to 17 atoms): 13 to 30 s each on 8 vCPUs (AMD EPYC).", "r²SCAN+rVV10 single point of a molecule in the DFT code, with a search for lower electronic states, 2 runs (2 to 17 atoms): 18 to 51 s each on 8 vCPUs (AMD EPYC).", "search for the step's paths with the learned potential PET-MAD and D3(BJ), 2 runs (135 atoms): 3,874 to 5,797 s each on 16 vCPUs (Intel Xeon).", "first guesses at the step's saddles with the learned potential PET-MAD and D3(BJ), 2 runs (135 atoms): 368 to 425 s each on 16 vCPUs (AMD EPYC).", "searches for saddles and their ends with a learned potential, and not DFT, 5 runs (135 atoms): 16 to 489 s each on one shared H100.", "turning groups about their bonds, with no energies: 2 s on 4 vCPUs (Intel Xeon).", "checks of the proposed structures with the learned potential PET-MAD and D3(BJ) (135 atoms): 463 s on 8 vCPUs (Intel Xeon).", "r²SCAN+rVV10 search for saddles and their ends in the DFT code, with the learned potential PET-MAD choosing the steps, 3 runs (135 atoms): 648 to 12,971 s each on 32 vCPUs (AMD EPYC, Intel Xeon).", "anneals by molecular dynamics, and relaxations with a learned potential, and not DFT, 3 runs (118 to 135 atoms): 24 to 60 s each on one shared H100.", "rev-vdW-DF2 single point of a molecule in the DFT code, with a search for lower electronic states, 2 runs (2 to 17 atoms): 10 to 69 s each on 8 vCPUs (AMD EPYC, Intel Xeon).", "optB88-vdW single point of a molecule in the DFT code, with a search for lower electronic states, 2 runs (2 to 17 atoms): 10 to 69 s each on 8 vCPUs (AMD EPYC, Intel Xeon).", "HSE06-D3(BJ) single point of a molecule in the DFT code, with a search for lower electronic states, 2 runs (2 to 17 atoms): 9 to 121 s each on 8 vCPUs (AMD EPYC, Intel Xeon).", "rev-vdW-DF2 single point, with a search for lower electronic states, 2 runs (133 atoms): 69 to 115 s each on 16 vCPUs (AMD EPYC, Intel Xeon).", "optB88-vdW single point, with a search for lower electronic states, 2 runs (133 atoms): 119 to 303 s each on 16 vCPUs (Intel Xeon).", "HSE06-D3(BJ) single point, with a search for lower electronic states (133 atoms): 23 s on one H100.", "rev-vdW-DF2 single points on 3 structures in the DFT code, with a search for lower electronic states, 2 runs (135 atoms): 207 to 213 s each on 16 vCPUs (AMD EPYC).", "optB88-vdW single points on 3 structures in the DFT code, with a search for lower electronic states, 2 runs (135 atoms): 170 to 194 s each on 16 vCPUs (AMD EPYC).", "HSE06-D3(BJ) single points on 3 structures in the DFT code, with a search for lower electronic states (135 atoms): 68 s on one H100.", "rev-vdW-DF2 single points on 4 structures in the DFT code, with a search for lower electronic states (135 atoms): 519 s on 16 vCPUs (AMD EPYC).", "optB88-vdW single points on 4 structures in the DFT code, with a search for lower electronic states (135 atoms): 248 s on 16 vCPUs (AMD EPYC).", "HSE06-D3(BJ) single points on 4 structures in the DFT code, with a search for lower electronic states (135 atoms): 2,006 s on 16 vCPUs (AMD EPYC).", "HSE06-D3(BJ) single point, with a search for lower electronic states (133 atoms): 1,033 s on 16 vCPUs (Intel Xeon).", "HSE06-D3(BJ) single points on 3 structures in the DFT code, with a search for lower electronic states (135 atoms): 1,348 s on 16 vCPUs (AMD EPYC).", "r²SCAN+rVV10 force constants by finite differences in the DFT code, 4 runs (133 to 135 atoms): 160 to 1,166 s each on 16 vCPUs (Intel Xeon).", "r²SCAN+rVV10 force constants by finite differences in the DFT code (2 atoms): 25 s on 8 vCPUs (AMD EPYC)."]}